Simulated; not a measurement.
{"formula": "K6YbBr8", "space_group": "Fm-3m", "property": "relaxed structure and formation energy", "method": {"name": "r²SCAN+rVV10", "program": "our DFT code", "known_error": "On compounds with a large volume per atom in our tests, it missed measured formation enthalpies by 0.06 eV per atom and volumes by 1.7% on average. Its competing phases and elements may have used any of our builds. Put on one zero, their energies agreed within 0.13 meV per atom in nine of ten, but about one magnetic run in fifty ended in another state."}, "notes": ["A learned potential took the relaxation's first steps, and DFT finished it. No distortion of lower symmetry was looked for, except any that an order of spins or orbitals brings, so the crystal may be unstable against one.", "The values with spin–orbit coupling rest on a further run, with no atom moved. All the others leave it out. In our tests on six compounds, our DFT code and VASP differed by 0.01 eV per atom on average in the coupling's effect on the formation energy.", "The hull is built from a list of measured and predicted phases of these elements, in the same method. Most of those were relaxed by a learned potential and then loosely by DFT, which in a few left the potential's cell as it was.", "A label such as Br1 counts that element's sites, in the structure's order.", "The formation energy is relative to bcc K, fcc Yb and solid Br₂.", "Our list of phases has no other structure of this formula, so none was compared.", "r²SCAN binds trivalent Yb too weakly, by about 0.6 eV for each Yb atom beyond its usual error, and divalent YbCl₂ by 0.4, in our tests against measurement.", "Its two gaps alone don't show whether spin–orbit coupling has inverted the bands.", "With spin–orbit coupling a gap in r²SCAN+rVV10 is usually too narrow, unless the bands are inverted, so it needn't be nearer the real one than the gap without."], "caution": "Some of these results are doubtful; see the notes after them.", "values": {"formation_energy_eV_per_atom": -2.02, "energy_above_hull_meV_per_atom": 10, "cohesive_energy_eV_per_atom": 3.33, "band_gap_eV": 0.56, "gap_is_direct": true, "least_direct_gap_eV": 0.56, "density_g_per_cm3": 3.17, "volume_Å3_per_atom": 36.57, "magnetic_order": "none", "formation_energy_with_spin_orbit_eV_per_atom": -2.008, "band_gap_with_spin_orbit_eV": 0.11, "least_direct_gap_with_spin_orbit_eV": 0.11, "dimensions_of_bonding": 3, "is_polar": false, "nearest_neighbours_Å": {"Yb–Br": 2.91, "K–Br": 3.25}, "neighbours": {"K": "6 Br (2 at 3.25 and 4 at 3.27 Å) [KBr₆ octahedron, angles 78 to 102°]", "Yb": "6 Br at 2.91 Å [YbBr₆ octahedron]", "Br1": "6 K at 3.25 Å", "Br2": "1 Yb at 2.91 Å and 4 K at 3.27 Å"}, "lowest_mixture_of_other_formulas": [{"formula": "KBr", "space_group": "Fm-3m", "share_of_atoms": 0.667, "formation_energy_eV_per_atom": -1.979, "structure_is_from": "the Materials Project"}, {"formula": "KYbBr3", "space_group": "Cmcm", "share_of_atoms": 0.333, "formation_energy_eV_per_atom": -2.132, "structure_is_by_analogy": true}], "energy_above_that_mixture_meV_per_atom": 10}, "structure": {"cell": {"a": 12.995}, "sites": [["K", "24d", 0, 0.25, 0.25], ["Yb", "4a", 0, 0, 0], ["Br", "8c", 0.25, 0.25, 0.25], ["Br", "24e", 0.2238, 0, 0]], "relaxed_in": "r²SCAN+rVV10", "before_relaxation": {"source": "a guess, made by putting other elements into another crystal's structure, and relaxing or resizing it with learned potentials", "space_group": "Fm-3m", "cell": {"a": 13.173}, "sites": [["K", "24d", 0, 0.25, 0.25], ["Yb", "4a", 0, 0, 0], ["Br", "8c", 0.25, 0.25, 0.25], ["Br", "24e", 0.2214, 0, 0]]}}, "notes_on_the_results": {"notes": ["With a gap as narrow as this crystal's, r²SCAN+rVV10 can put the wrong valley lowest, as it does in Ge.", "The relaxed crystal is itself among the listed phases, one built by analogy with a form of K₆SrBr₈.", "No moments survive from a start with parallel spins.", "The band gap is direct, at Γ. r²SCAN puts ytterbium's filled 4f states too high, so the real gap may be much wider than r²SCAN's."]}, "run_times": {"relaxation_and_ground_state": ["The learned potential PET-MAD, first guess at the structure, which DFT may not use (15 atoms): 15 s on 4 vCPUs (Intel Xeon).", "Our DFT code, r²SCAN+rVV10 single point, 3 runs (15 atoms): from 12 s (3×3×3 k-mesh) to 24 s (16 k-points, spin-polarised) on 4 vCPUs (Intel Xeon), summing to 58 s.", "Our DFT code, r²SCAN+rVV10 relaxation (15 atoms, 3×3×3 k-mesh, 5 steps): 35 s on 4 vCPUs (Intel Xeon).", "Our DFT code, r²SCAN+rVV10 relaxation (15 atoms, 4×4×4 k-mesh, 2 steps): 10 s on 16 vCPUs (Intel Xeon).", "Our DFT code, r²SCAN+rVV10 single point with band energies (15 atoms, 4×4×4 k-mesh, bands at 20 k-points): 10 s on 16 vCPUs (Intel Xeon).", "Our DFT code, r²SCAN+rVV10 single point with band energies (15 atoms, 4×4×4 k-mesh, bands at 2 k-points): 15 s on 4 vCPUs (Intel Xeon).", "Our DFT code, r²SCAN+rVV10+SOC single point with band energies, 2 runs (15 atoms, 3×3×3 k-mesh): 6 s (bands at 5 k-points) and 14 s (with a search for the band edges over many further k-points) on 16 vCPUs.", "Together these used 19 vCPU-minutes."]}}